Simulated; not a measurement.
{"material": "amorphous Dy₀.₇Zr₀.₃O₁.₄₁N₀.₁₆ on InSb", "family": "amorphous insulators on silicon, germanium and other cubic channels", "design": {"channel": "InSb", "host": "Dy", "guest": "Zr", "share": 0.3, "nitrogen": 0.1}, "what": "one cell of amorphous Dy₀.₇Zr₀.₃O₁.₄₁N₀.₁₆", "formula": "Dy28Zr12N6O57", "method": "Quenched from the melt with the learned potential PET-MAD, which also gave the vibrations, and relaxed with its cell in r²SCAN (our DFT code). The gap with vibrations is from one snapshot, so its difference from the gap at rest is noisy. A gap is at Γ. It passes over one filled level for every 20 anions, and up to as many empty ones that are spread over fewer than ten atoms. The optical permittivity is from r²SCAN in VASP.", "check_against_measurements": {"summary": "This method failed its check, against internal photoemission from one group on 12 channels and photoemission from seven groups on silicon. Between channels, a change in the insulator's conduction edge over the channel's valence edge was 0.68 eV off (root mean square), where 0.5 was allowed and predicting no change gives 0.70. A change of insulator was 0.69 eV off for electrons, against 0.64, and 0.87 for holes, against 0.92. Without silica, both were about twice as far off as predicting no change. Against internal photoemission, the conduction edges of insulators other than silica lay 0.5 eV too low on silicon, on average, and 0.5 eV too high on germanium. Barriers for holes were 0.7 eV too high on average, and Al₂O₃'s and HfO₂'s on silicon 0.9 to 2.3 eV too high. Nine of the alloy channels weren't compared, SiGe among them. The channel's gap, which the barrier for electrons subtracts, is unchecked, as are the density, the permittivity and the bonds.", "properties": {}}, "known_limit": "Where our DFT code holds a lanthanide's 4f shell in the core, it uses pslibrary's PAW files with an added f projector. That projector was set by agreement with VASP, so a repeat in VASP isn't wholly independent.", "caveats": ["The learned potential treated Dy as Y. DFT has Dy with its 4f shell in the core, so the edges leave out any 4f levels.", "By our own rule, a cell is partly crystallised if its cations' strongest Bragg peak is over half a perfect crystal's. Glassy ones have 0.15 to 0.4 of it, and some lie between.", "The hybrid's gaps of these glasses can miss those of real films by about 2 eV either way. Silica's is 9.9 eV against a measured 8.9 (Afanas'ev and Stesmans, 2000)."], "quench_ps": 13.8, "partly_crystallised": true, "density_g_cm3": 7.482, "optical_permittivity_zz": 4.238, "gap_ev": {"r2scan": 3.646, "hse06": 4.488, "dielectric_dependent_pbe0": 5.124, "dielectric_dependent_pbe0_with_vibrations": 4.836}, "cations": {"Dy": {"anions_around": 6.536, "median_bond_angstrom": 2.307}, "Zr": {"anions_around": 5.75, "median_bond_angstrom": 2.1}}, "largest_force_left_ev_angstrom": 0.078, "structure_from_learned_potential": {"lattice_angstrom": [[11.46, 0.0, 0.0], [0.0, 11.46, 0.0], [0.0, 0.0, 11.46]], "sites_fractional": [["Dy", 0.125, 0.2177, 0.2054], ["Dy", 0.1313, 0.8577, 0.9909], ["O", 0.0148, 0.601, 0.7072], ["Zr", 0.0362, 0.9751, 0.6952], ["O", 0.3952, 0.9336, 0.618], ["O", 0.9675, 0.4349, 0.454], ["O", 0.4467, 0.9132, 0.148], ["Dy", 0.133, 0.7171, 0.3467], ["O", 0.2911, 0.1013, 0.2301], ["N", 0.7599, 0.5041, 0.8419], ["Dy", 0.6315, 0.2622, 0.1179], ["O", 0.74, 0.3334, 0.6377], ["Zr", 0.3997, 0.5432, 0.2248], ["O", 0.0324, 0.4973, 0.9301], ["Zr", 0.6505, 0.3911, 0.7814], ["Dy", 0.3938, 0.0907, 0.0648], ["Zr", 0.7825, 0.8339, 0.4857], ["Zr", 0.8576, 0.0534, 0.0106], ["O", 0.4618, 0.9826, 0.3917], ["O", 0.9512, 0.9217, 0.0648], ["Dy", 0.6313, 0.3912, 0.483], ["O", 0.2746, 0.5638, 0.7502], ["Dy", 0.3433, 0.9557, 0.7975], ["O", 0.4629, 0.1489, 0.7336], ["O", 0.648, 0.8684, 0.6238], ["Dy", 0.95, 0.0852, 0.4054], ["O", 0.9264, 0.7583, 0.3982], ["O", 0.7473, 0.1068, 0.1333], ["O", 0.6324, 0.8124, 0.3937], ["N", 0.1956, 0.0831, 0.7164], ["O", 0.766, 0.4034, 0.1021], ["Dy", 0.1262, 0.4409, 0.7637], ["O", 0.7104, 0.9788, 0.9214], ["Dy", 0.6318, 0.6702, 0.7037], ["O", 0.033, 0.3895, 0.1312], ["Dy", 0.4095, 0.2386, 0.3443], ["Dy", 0.1689, 0.7181, 0.6941], ["Zr", 0.7667, 0.9238, 0.7506], ["O", 0.1223, 0.0288, 0.3618], ["O", 0.2693, 0.3115, 0.8347], ["N", 0.5165, 0.6363, 0.1285], ["Dy", 0.5382, 0.0724, 0.5636], ["Dy", 0.9364, 0.6013, 0.5317], ["N", 0.1668, 0.5944, 0.496], ["O", 0.4654, 0.6358, 0.3669], ["O", 0.5568, 0.7057, 0.8871], ["Dy", 0.637, 0.6615, 0.2832], ["O", 0.9864, 0.1767, 0.0253], ["O", 0.0026, 0.2916, 0.806], ["O", 0.9917, 0.5973, 0.2347], ["O", 0.4556, 0.3823, 0.1579], ["O", 0.444, 0.4125, 0.4266], ["Dy", 0.3764, 0.5238, 0.5744], ["O", 0.2353, 0.0174, 0.9599], ["Dy", 0.2455, 0.9985, 0.5085], ["Dy", 0.8596, 0.2061, 0.7075], ["O", 0.7758, 0.7629, 0.8032], ["O", 0.047, 0.8328, 0.8105], ["O", 0.5226, 0.1454, 0.2112], ["Dy", 0.9142, 0.6535, 0.8752], ["O", 0.2297, 0.5954, 0.2292], ["O", 0.9757, 0.1156, 0.5884], ["Dy", 0.5838, 0.8345, 0.0255], ["O", 0.1275, 0.8703, 0.5875], ["O", 0.9115, 0.0407, 0.8194], ["O", 0.2842, 0.8309, 0.4016], ["O", 0.7608, 0.6633, 0.5556], ["O", 0.1797, 0.8403, 0.1808], ["Dy", 0.8959, 0.7628, 0.1631], ["Zr", 0.1082, 0.5451, 0.097], ["Dy", 0.6279, 0.9926, 0.2776], ["Zr", 0.3073, 0.9295, 0.2564], ["O", 0.7057, 0.8369, 0.1766], ["O", 0.4507, 0.6881, 0.6332], ["O", 0.8846, 0.9008, 0.6197], ["O", 0.4864, 0.9826, 0.9196], ["N", 0.507, 0.2249, 0.9721], ["O", 0.2529, 0.2429, 0.0503], ["O", 0.6889, 0.0872, 0.7024], ["O", 0.5059, 0.4603, 0.8981], ["O", 0.7969, 0.6655, 0.0427], ["Dy", 0.6544, 0.5506, 0.0082], ["Dy", 0.1393, 0.1758, 0.9023], ["Dy", 0.4622, 0.8025, 0.4837], ["Zr", 0.5924, 0.1162, 0.8587], ["O", 0.7212, 0.4917, 0.3423], ["O", 0.7818, 0.9923, 0.3981], ["O", 0.2242, 0.3314, 0.319], ["O", 0.957, 0.2387, 0.3025], ["N", 0.2188, 0.3645, 0.5996], ["O", 0.285, 0.5135, 0.0219], ["Dy", 0.8905, 0.4216, 0.2688], ["Dy", 0.383, 0.6281, 0.8935], ["O", 0.3545, 0.1607, 0.5164], ["O", 0.5889, 0.2108, 0.4425], ["Dy", 0.9051, 0.3578, 0.9685], ["Zr", 0.3011, 0.2229, 0.6733], ["Zr", 0.3776, 0.3566, 0.9855], ["Zr", 0.1445, 0.4199, 0.4515], ["O", 0.7413, 0.2415, 0.8827], ["O", 0.5586, 0.4779, 0.6503], ["O", 0.0383, 0.6967, 0.0307], ["O", 0.2763, 0.7864, 0.8609]]}, "structure_after_r2scan": {"lattice_angstrom": [[10.866, 0.312, -0.235], [0.312, 11.952, 0.034], [-0.235, 0.034, 11.363]], "sites_fractional": [["Dy", 0.1182, 0.2109, 0.1843], ["Dy", 0.1248, 0.8526, 0.9934], ["O", 0.9793, 0.5974, 0.7001], ["Zr", 0.0508, 0.0195, 0.6233], ["O", 0.4288, 0.9712, 0.6147], ["O", 0.0021, 0.4277, 0.4436], ["O", 0.4818, 0.9068, 0.1282], ["Dy", 0.1465, 0.7229, 0.3552], ["O", 0.2633, 0.0517, 0.2225], ["N", 0.7453, 0.5105, 0.8541], ["Dy", 0.6297, 0.2525, 0.1069], ["O", 0.7227, 0.3375, 0.649], ["Zr", 0.3878, 0.4999, 0.2205], ["O", 0.0257, 0.4993, 0.9314], ["Zr", 0.6315, 0.4007, 0.7916], ["Dy", 0.3886, 0.0703, 0.0429], ["Zr", 0.7866, 0.8347, 0.485], ["Zr", 0.86, 0.0374, 0.0617], ["O", 0.4674, 0.9791, 0.3833], ["O", 0.9862, 0.9238, 0.1173], ["Dy", 0.6162, 0.3938, 0.4944], ["O", 0.2496, 0.5745, 0.7613], ["Dy", 0.3349, 0.92, 0.7713], ["O", 0.5053, 0.2024, 0.703], ["O", 0.6662, 0.8673, 0.6166], ["Dy", 0.9007, 0.1032, 0.3855], ["O", 0.9324, 0.7563, 0.3853], ["O", 0.766, 0.1167, 0.1847], ["O", 0.646, 0.809, 0.3589], ["N", 0.2035, 0.1094, 0.6826], ["O", 0.7542, 0.3978, 0.1088], ["Dy", 0.1125, 0.4443, 0.7463], ["O", 0.7471, 0.9989, 0.9211], ["Dy", 0.6281, 0.6731, 0.7188], ["O", 0.0285, 0.3815, 0.1244], ["Dy", 0.4191, 0.2392, 0.3238], ["Dy", 0.1225, 0.73, 0.7065], ["Zr", 0.822, 0.9181, 0.7589], ["O", 0.0743, 0.0162, 0.4402], ["O", 0.2589, 0.31, 0.8222], ["N", 0.5138, 0.6012, 0.1778], ["Dy", 0.5759, 0.0811, 0.5451], ["Dy", 0.9307, 0.588, 0.5078], ["N", 0.1548, 0.6128, 0.5071], ["O", 0.4771, 0.6438, 0.4545], ["O", 0.5401, 0.6906, 0.9111], ["Dy", 0.6244, 0.632, 0.3434], ["O", 0.9774, 0.1646, 0.0219], ["O", 0.9949, 0.3012, 0.8046], ["O", 0.9618, 0.5787, 0.2307], ["O", 0.4569, 0.3522, 0.1501], ["O", 0.4329, 0.4259, 0.3847], ["Dy", 0.3605, 0.5719, 0.5931], ["O", 0.2316, 0.9991, 0.932], ["Dy", 0.2773, 0.014, 0.4828], ["Dy", 0.8488, 0.208, 0.7169], ["O", 0.7443, 0.7838, 0.8275], ["O", 0.9864, 0.8141, 0.8363], ["O", 0.5127, 0.1325, 0.1922], ["Dy", 0.899, 0.6509, 0.8865], ["O", 0.2113, 0.5603, 0.2681], ["O", 0.9276, 0.1494, 0.5617], ["Dy", 0.6288, 0.84, 0.9875], ["O", 0.1852, 0.8859, 0.6334], ["O", 0.965, 0.0472, 0.7843], ["O", 0.296, 0.8361, 0.4029], ["O", 0.7485, 0.6724, 0.5418], ["O", 0.2251, 0.7995, 0.1663], ["Dy", 0.8929, 0.7605, 0.1748], ["Zr", 0.0926, 0.5365, 0.1061], ["Dy", 0.628, 0.986, 0.2598], ["Zr", 0.3426, 0.8986, 0.2415], ["O", 0.7498, 0.8985, 0.1349], ["O", 0.4344, 0.7321, 0.6758], ["O", 0.9202, 0.8854, 0.6113], ["O", 0.498, 0.9813, 0.8878], ["N", 0.4945, 0.2085, 0.9599], ["O", 0.2468, 0.2198, 0.0352], ["O", 0.7148, 0.0691, 0.7024], ["O", 0.4906, 0.4534, 0.9125], ["O", 0.7684, 0.6854, 0.0496], ["Dy", 0.6415, 0.5528, 0.0305], ["Dy", 0.1278, 0.1589, 0.8721], ["Dy", 0.4874, 0.8208, 0.5084], ["Zr", 0.5956, 0.1165, 0.8414], ["O", 0.7444, 0.4808, 0.3898], ["O", 0.7427, 0.0006, 0.4273], ["O", 0.2256, 0.3162, 0.3022], ["O", 0.9573, 0.2374, 0.2881], ["N", 0.2494, 0.3899, 0.5886], ["O", 0.2787, 0.5003, 0.0471], ["Dy", 0.8875, 0.4098, 0.2706], ["Dy", 0.36, 0.6234, 0.9136], ["O", 0.3685, 0.1719, 0.4947], ["O", 0.6022, 0.2273, 0.425], ["Dy", 0.8995, 0.3578, 0.9665], ["Zr", 0.3192, 0.2387, 0.6543], ["Zr", 0.3635, 0.3378, 0.9746], ["Zr", 0.1794, 0.4388, 0.4269], ["O", 0.7263, 0.2518, 0.8869], ["O", 0.5441, 0.4992, 0.6599], ["O", 0.0302, 0.6933, 0.0452], ["O", 0.2495, 0.7752, 0.8647]]}, "run_times": ["r²SCAN and HSE06 on the channel's crystal in our DFT code (8 atoms): 59 s on 16 vCPUs (AMD EPYC).", "melt, quench and vibrations of the glass with PET-MAD, 6 runs (103 atoms): 1,175 to 1,328 s each on 4 vCPUs (Intel Xeon).", "r²SCAN relaxation of the glass in our DFT code, 6 runs (103 atoms): 231 to 883 s each on 16 vCPUs (AMD EPYC, Intel Xeon).", "levels of the glass in our DFT code, once with HSE06 and twice with dielectric-dependent PBE0, 6 runs (103 atoms): 333 to 841 s each on 16 vCPUs (AMD EPYC, Intel Xeon).", "melt and quench of the insulator on the channel with PET-MAD, 10 runs (272 atoms): 705 to 1,383 s each on 16 vCPUs (AMD EPYC, Intel Xeon).", "r²SCAN relaxation of the stack in our DFT code, 10 runs (272 atoms): 564 to 2,180 s each on 16 vCPUs (Intel Xeon)."]}